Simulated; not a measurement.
{"material": "amorphous SiO₂/largely crystalline HfO₂ with an oxide layer of 50% Ra and 50% Th", "family": "dipole layers between amorphous silica and largely crystalline hafnia", "design": {"dopant": "Ra", "codopant": "Th", "share": 50}, "added_cations_1e14_per_cm2": {"Ra": 3.63, "Th": 3.63}, "method": "Learned potentials made this structure. NEP89 quenched the two films, and PET-MAD relaxed them, and then, with every mass set to 25 u, melted the middle of the stack at 5000 K, held it at 3200 K for 4.5 ps, cooled it to 1400 K in 9 ps and then to 100 K, and relaxed it. r²SCAN at 500 eV (PAW, Γ point, dipole correction) then relaxed it for up to 12 steps, towards 0.12 eV/Å. Atoms tagged 0 stayed where the potentials put them, and those tagged 2 moved as one body. The undoped stacks' and crystalline oxides' values were calculated beforehand in the DFT code, with the same PAW files. A threshold shift is the vacuum step of a blank, which is the same stack with a layer of HfO₂, less this stack's.", "check_against_measurements": "This method missed its check: for six elements, differences between mean shifts were 0.32 V off, where 0.25 was allowed and predicting no change gives 0.44. That supports a large change's direction, and not its size. The other quantities are unchecked. No measured shift was compared for Ra. No measured shift was compared for Th.", "limits": "There is no silicon channel, gate metal or fixed charge, and the layer was put at the interface by hand. The potentials have no explicit long-range electrostatics. PET-MAD's energies favour large dipoles more than r²SCAN's do, so it probably exaggerates differences between layers. The slab's free faces can set its gap. The melt's height is fixed by an assumed volume for each oxide, which the added thickness mostly repeats.", "note": "This is one small glass. Its step scatters from glass to glass by 0.6 to 1.2 V, depending on the layer, so only the mean of many is a prediction. A state's shares are as the DFT code divides it among the atoms, and another division would give other shares.", "zero_of_the_shifts": "The blank only adds HfO₂ to HfO₂, which should shift nothing, yet its vacuum step lies 0.26 ± 0.05 V from that of the stack with no layer, for an unknown cause. So the zero of these shifts is unsure by about that much, and those from the blank were mostly more negative than the measured ones.", "threshold_shift_of_all_cells_V": {"mean": -0.759, "standard_error": 0.076, "cells": 128, "mean_from_the_stack_with_no_layer": -0.494}, "r2SCAN": {"vacuum_step_hafnia_less_silica_eV": -0.478, "slab_gap_eV": 3.891, "highest_filled_state_shares": {"Si": 0.0, "O": 0.89, "Hf": 0.04, "Th": 0.0, "Ra": 0.07}, "lowest_empty_state_shares": {"Si": 0.12, "O": 0.63, "Hf": 0.01, "Th": 0.19, "Ra": 0.05}, "threshold_shift_V": -1.454, "largest_force_left_eV_per_angstrom": 0.082, "dopants": {"Ra": {"effective_coordination_number": 6.15, "oxygen_bond_angstrom": 2.784, "share_of_its_oxygens_on_Si": 0.32, "share_of_its_oxygens_on_Hf": 0.82}, "Th": {"effective_coordination_number": 5.09, "oxygen_bond_angstrom": 2.302, "share_of_its_oxygens_on_Si": 0.5, "share_of_its_oxygens_on_Hf": 0.44}}, "Si_O_Si_bridges": 42, "oxygens_on_one_Si": 12, "O_O_bonds": 0}, "structure_from_the_learned_potentials": {"cell_angstrom": [10.5, 10.5, 30.0], "elements": "Si O O O O Si Si O O O Si O Si O O Si Si O Si Si O O O O O O O Si O O Si O O O O O O O Si O Si Si O O Si O Si O O O O Si O O O O Si O O O Si O O Si O O Si O O Si Si Si O Hf Hf O O O O O O O O Hf O Hf O O O O O Hf O Hf O Hf O O O O O Hf Hf O O Hf Hf O O O O O Hf Hf O O O O Hf Hf O O O O Hf Hf O O O O Hf Hf O O Hf Hf O Hf Hf O O O Hf O O Th O Ra O Ra O O O Th O Ra O O O Ra O O Th Th", "tags": "00000101101101110010101010110010110000110110010101101101111000011010010022122212111111222121212112212111221211122211112212211211122222211221221111111111111111111111", "positions_angstrom": [[2.89, 8.423, 5.78], [7.888, 6.806, 6.129], [8.286, 2.009, 7.107], [9.665, 8.575, 5.632], [4.387, 8.602, 5.205], [0.304, 0.879, 15.537], [6.776, 9.222, 8.662], [4.4, 3.74, 9.434], [1.822, 6.779, 12.187], [8.072, 8.752, 7.798], [9.851, 2.106, 9.977], [0.191, 5.77, 10.35], [1.938, 3.24, 6.847], [7.264, 0.136, 9.245], [9.891, 6.667, 13.131], [9.223, 5.213, 9.824], [1.843, 8.073, 8.322], [3.144, 2.26, 6.368], [6.705, 5.9, 11.779], [1.388, 6.0, 6.322], [6.168, 2.015, 10.56], [4.971, 0.527, 5.615], [4.372, 9.032, 11.657], [1.742, 9.541, 5.423], [9.231, 3.59, 9.807], [8.966, 5.626, 8.317], [7.965, 5.69, 10.758], [6.717, 4.116, 14.382], [0.643, 9.047, 7.78], [0.4, 2.81, 6.543], [2.184, 2.734, 9.952], [2.182, 4.626, 6.084], [5.255, 5.314, 11.316], [7.128, 5.173, 13.145], [7.006, 9.18, 5.37], [5.868, 2.868, 6.06], [1.496, 6.551, 7.854], [10.315, 5.756, 6.025], [1.62, 6.538, 10.626], [6.244, 8.312, 9.867], [8.16, 8.385, 6.204], [7.256, 0.801, 10.702], [4.602, 2.306, 16.765], [10.125, 0.452, 6.153], [8.85, 5.644, 6.693], [8.054, 3.195, 14.348], [0.329, 9.528, 6.242], [1.741, 8.08, 9.936], [4.987, 1.571, 8.119], [10.235, 1.417, 17.027], [0.806, 9.092, 12.663], [9.874, 1.693, 7.124], [2.857, 1.278, 9.964], [6.809, 10.129, 11.751], [2.157, 7.042, 5.345], [6.524, 7.479, 12.221], [5.917, 8.769, 11.409], [3.012, 5.944, 10.044], [2.41, 3.85, 16.324], [5.635, 9.435, 7.535], [4.702, 1.822, 6.526], [6.578, 3.609, 8.421], [3.113, 8.473, 7.397], [0.753, 7.554, 13.199], [2.778, 3.72, 11.188], [1.97, 3.516, 8.432], [3.923, 4.738, 10.597], [10.328, 1.296, 8.609], [8.047, 4.34, 6.229], [5.542, 2.648, 9.185], [7.188, 3.207, 6.951], [5.518, 9.542, 5.922], [3.504, 2.136, 22.967], [0.003, 0.666, 24.36], [1.568, 7.327, 19.29], [7.0, 2.136, 22.972], [5.249, 4.623, 24.737], [5.255, 7.064, 24.788], [1.706, 8.637, 21.119], [5.256, 9.873, 24.733], [6.407, 3.634, 18.671], [1.919, 0.681, 15.755], [8.687, 3.863, 21.008], [3.417, 9.885, 20.572], [7.262, 0.841, 17.304], [0.15, 4.571, 20.584], [0.001, 4.664, 22.78], [10.498, 7.387, 22.975], [0.009, 9.915, 22.776], [0.169, 3.672, 18.915], [1.756, 9.87, 24.731], [5.46, 7.49, 19.423], [3.501, 4.664, 22.782], [3.503, 4.571, 20.688], [0.002, 2.138, 22.974], [6.791, 4.498, 20.536], [4.224, 0.496, 19.095], [3.502, 7.385, 22.978], [8.75, 4.623, 24.736], [8.826, 8.712, 21.101], [7.006, 7.383, 22.969], [5.741, 1.678, 18.329], [1.657, 5.629, 15.688], [8.727, 8.338, 17.359], [1.756, 1.812, 24.784], [3.504, 0.666, 24.358], [7.162, 10.116, 20.692], [8.748, 7.068, 24.795], [1.736, 6.729, 17.419], [5.305, 9.002, 21.084], [3.615, 4.216, 18.777], [3.508, 9.91, 22.777], [7.002, 5.917, 24.364], [8.75, 3.253, 23.262], [6.584, 1.317, 20.149], [9.804, 10.081, 15.529], [5.09, 5.937, 20.611], [0.214, 8.864, 18.993], [7.001, 0.668, 24.363], [8.751, 8.503, 23.26], [9.062, 0.282, 19.563], [1.749, 4.62, 24.736], [8.756, 9.876, 24.728], [5.188, 3.426, 21.179], [8.942, 10.37, 17.502], [1.751, 8.501, 23.26], [6.957, 8.885, 19.139], [3.595, 6.08, 15.453], [1.939, 5.881, 20.576], [5.25, 1.816, 24.79], [5.251, 3.256, 23.262], [5.255, 8.501, 23.261], [1.746, 7.062, 24.79], [7.002, 9.913, 22.779], [10.497, 5.916, 24.366], [8.752, 7.683, 19.248], [1.761, 0.596, 20.459], [1.753, 3.254, 23.26], [3.499, 5.915, 24.367], [5.22, 6.917, 17.592], [8.75, 1.816, 24.789], [7.003, 4.661, 22.781], [0.137, 10.03, 20.657], [7.355, 6.268, 19.541], [5.214, 3.528, 14.263], [4.728, 4.779, 16.891], [1.806, 3.408, 21.148], [8.183, 7.567, 14.945], [10.104, 5.078, 15.445], [3.256, 8.732, 16.084], [6.784, 5.046, 15.724], [0.228, 2.052, 14.401], [10.162, 6.333, 19.601], [2.456, 10.198, 11.565], [3.147, 0.899, 13.128], [8.771, 3.662, 17.284], [3.463, 8.29, 19.244], [1.324, 7.476, 14.711], [8.783, 1.328, 10.939], [2.066, 2.095, 18.314], [1.662, 4.359, 13.874], [0.737, 2.372, 10.765], [10.039, 4.081, 13.531], [3.076, 2.59, 14.569]]}, "structure_after_r2SCAN": {"cell_angstrom": [10.5, 10.5, 30.0], "elements": "Si O O O O Si Si O O O Si O Si O O Si Si O Si Si O O O O O O O Si O O Si O O O O O O O Si O Si Si O O Si O Si O O O O Si O O O O Si O O O Si O O Si O O Si O O Si Si Si O Hf Hf O O O O O O O O Hf O Hf O O O O O Hf O Hf O Hf O O O O O Hf Hf O O Hf Hf O O O O O Hf Hf O O O O Hf Hf O O O O Hf Hf O O O O Hf Hf O O Hf Hf O Hf Hf O O O Hf O O Th O Ra O Ra O O O Th O Ra O O O Ra O O Th Th", "tags": "00000101101101110010101010110010110000110110010101101101111000011010010022122212111111222121212112212111221211122211112212211211122222211221221111111111111111111111", "positions_angstrom": [[2.89, 8.423, 5.78], [7.888, 6.806, 6.129], [8.286, 2.009, 7.107], [9.665, 8.575, 5.632], [4.387, 8.602, 5.205], [0.332, 0.984, 15.88], [6.776, 9.222, 8.662], [4.414, 3.757, 9.448], [1.926, 6.75, 12.191], [8.072, 8.752, 7.798], [9.889, 2.126, 9.982], [0.23, 5.836, 10.322], [1.938, 3.24, 6.847], [7.266, 0.147, 9.221], [10.02, 6.629, 13.151], [9.261, 5.247, 9.841], [1.843, 8.073, 8.322], [3.144, 2.26, 6.368], [6.751, 5.91, 11.842], [1.388, 6.0, 6.322], [6.185, 2.016, 10.553], [4.971, 0.527, 5.615], [4.436, 9.094, 11.721], [1.742, 9.541, 5.423], [9.308, 3.621, 9.799], [8.966, 5.626, 8.317], [8.004, 5.688, 10.793], [6.727, 4.272, 14.57], [0.643, 9.047, 7.78], [0.4, 2.81, 6.543], [2.226, 2.766, 9.969], [2.182, 4.626, 6.084], [5.302, 5.324, 11.329], [7.143, 5.184, 13.213], [7.006, 9.18, 5.37], [5.868, 2.868, 6.06], [1.496, 6.551, 7.854], [10.315, 5.756, 6.025], [1.676, 6.572, 10.631], [6.234, 8.333, 9.872], [8.16, 8.385, 6.204], [7.28, 0.804, 10.683], [4.64, 2.457, 17.035], [10.125, 0.452, 6.153], [8.85, 5.644, 6.693], [8.074, 3.354, 14.621], [0.329, 9.528, 6.242], [1.771, 8.104, 9.931], [4.987, 1.571, 8.119], [10.243, 1.538, 17.349], [0.896, 9.062, 12.636], [9.874, 1.693, 7.124], [2.948, 1.339, 10.005], [6.869, 10.139, 11.738], [2.157, 7.042, 5.345], [6.581, 7.496, 12.233], [5.967, 8.779, 11.433], [3.071, 5.993, 10.013], [2.521, 4.053, 16.567], [5.635, 9.435, 7.535], [4.702, 1.822, 6.526], [6.578, 3.609, 8.421], [3.113, 8.473, 7.397], [0.872, 7.533, 13.218], [2.769, 3.801, 11.175], [1.97, 3.516, 8.432], [3.959, 4.784, 10.604], [10.328, 1.296, 8.609], [8.047, 4.34, 6.229], [5.539, 2.65, 9.194], [7.188, 3.207, 6.951], [5.518, 9.542, 5.922], [3.453, 2.348, 23.282], [-0.048, 0.877, 24.675], [1.486, 7.518, 19.526], [6.948, 2.347, 23.287], [5.197, 4.835, 25.052], [5.203, 7.276, 25.103], [1.629, 8.813, 21.419], [5.204, 10.084, 25.048], [6.423, 3.798, 18.944], [1.95, 0.783, 16.067], [8.647, 4.044, 21.344], [3.36, 10.077, 20.863], [7.258, 0.993, 17.652], [0.108, 4.77, 20.865], [-0.051, 4.875, 23.095], [10.447, 7.599, 23.29], [-0.043, 10.126, 23.091], [0.1, 3.928, 19.194], [1.705, 10.082, 25.046], [5.386, 7.651, 19.783], [3.45, 4.876, 23.096], [3.468, 4.756, 20.984], [-0.05, 2.35, 23.289], [6.761, 4.647, 20.822], [4.204, 0.661, 19.401], [3.45, 7.596, 23.292], [8.698, 4.835, 25.051], [8.771, 8.896, 21.431], [6.955, 7.595, 23.284], [5.726, 1.849, 18.634], [1.733, 5.796, 15.891], [8.629, 8.495, 17.685], [1.704, 2.023, 25.098], [3.453, 0.877, 24.673], [7.104, 10.306, 21.008], [8.696, 7.279, 25.11], [1.658, 6.926, 17.642], [5.228, 9.185, 21.416], [3.685, 4.39, 19.086], [3.456, 10.121, 23.092], [6.951, 6.129, 24.679], [8.699, 3.465, 23.577], [6.524, 1.505, 20.485], [9.829, 10.192, 15.839], [5.057, 6.117, 20.984], [0.142, 9.086, 19.259], [6.949, 0.879, 24.678], [8.7, 8.715, 23.575], [8.978, 0.436, 19.9], [1.698, 4.831, 25.051], [8.704, 10.088, 25.043], [5.152, 3.606, 21.496], [8.944, 10.512, 17.839], [1.7, 8.712, 23.575], [6.868, 9.047, 19.486], [3.657, 6.304, 15.752], [1.93, 6.066, 20.771], [5.198, 2.028, 25.105], [5.199, 3.467, 23.577], [5.203, 8.713, 23.576], [1.694, 7.274, 25.104], [6.951, 10.125, 23.094], [10.446, 6.127, 24.68], [8.666, 7.868, 19.579], [1.707, 0.775, 20.765], [1.701, 3.465, 23.575], [3.447, 6.127, 24.682], [5.14, 7.075, 17.962], [8.698, 2.028, 25.104], [6.952, 4.873, 23.096], [0.093, 10.209, 20.972], [7.3, 6.435, 19.869], [5.236, 3.646, 14.497], [4.777, 4.955, 17.17], [1.761, 3.619, 21.46], [8.582, 7.649, 15.201], [10.158, 5.288, 15.662], [3.406, 8.806, 16.551], [6.792, 5.27, 15.864], [0.256, 2.161, 14.744], [10.117, 6.572, 19.957], [2.533, 10.296, 11.7], [3.073, 1.067, 13.257], [8.746, 3.808, 17.474], [3.386, 8.493, 19.53], [1.398, 7.532, 14.745], [8.8, 1.348, 10.911], [2.04, 2.323, 18.631], [1.732, 4.423, 14.127], [0.785, 2.346, 10.756], [10.082, 4.178, 13.806], [3.098, 2.64, 14.897]]}, "run_times": ["melt and quench of 2 cells with the learned potential PET-MAD, 64 runs (164 atoms): 2,146 to 8,077 s each on 4 vCPUs (AMD EPYC, Intel Xeon).", "r²SCAN relaxation, 128 runs (164 atoms): 296 to 2,464 s each on 16 vCPUs (AMD EPYC, Intel Xeon).", "HSE06 single point, 4 runs (164 atoms): 992 to 1,272 s each on 16 vCPUs (Intel Xeon)."]}